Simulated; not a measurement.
{"formula": "AgZn2InS4", "space_group": "I-42m", "property": "point defect", "of": {"defect": "Co on Zn's site"}, "method": {"name": "r²SCAN supercell at one k-point, searched from several starting structures in PBEsol, corrected for its size, and set against HSE06's band edges", "program": "VASP 6.6.1, with our DFT code for the band edges and the permittivity, and pydefect 0.10.1 for the correction", "known_error": "Twenty-nine levels of Ti to Cu, nearly all in tetrahedral semiconductors, were 0.2 eV from measured ones on average, but both in gaps of over 3.5 eV were 0.8 too high; formation energies were 0.5 eV off for Schottky and Frenkel pairs, nearly all in halides, and a like calculation of neutral oxygen vacancies was 0.8 eV off."}, "notes": ["Charges from +3 to −3 were calculated, in a supercell of 48 atoms whose images lie 10.5 Å apart. There, at one mean-value k-point, away from Γ, VASP relaxed 36 defect structures with PBEsol, and then, with r²SCAN, the best at each charge that the defect held. A relaxation stops, often at its first step in the second functional, once it is predicted to gain under 4 meV more in the first or 8 meV in the second, and that gain is counted. One that runs out of steps may have up to 50 meV left. The size correction (after Kumagai and Oba) uses a static permittivity of 9.1 to 9.3 by axis.", "Only the nearest neighbours are listed, so longer bonds may be left out.", "The remaining notes are on the crystal's structure and ground state.", "r²SCAN puts Cu's and Ag's filled d levels too high, so such a compound's gap is typically 0.6 to 1.1 eV too narrow, and can close."], "caution": "Some of these results are doubtful; see the notes after them.", "structure": {"cell": {"a": 5.588, "c": 11.236}, "sites": [["Ag", "2a", 0, 0, 0], ["Zn", "4d", 0, 0.5, 0.25], ["In", "2b", 0, 0, 0.5], ["S", "8i", 0.2455, 0.2455, 0.3637]], "relaxed_in": "r²SCAN", "starting_structure": "a calculated one, made by putting other elements into a structure from the Materials Project or the Crystallography Open Database and relaxing it with the learned potential PET-OMat"}, "values": {"host_band_gap_eV": 2.18, "stable_charges": [0], "further_charges_may_be_stable": true, "transition_levels": [], "formation_energy_with_fermi_level_at_valence_band_top_eV": {"0": 0.03, "-1": 2.33}, "formation_energy_with_fermi_level_in_mid_gap_eV": 0.03, "growth_for_these_energies": {"favours_the_defect": "most", "chemical_potentials_from_elements_at_0_K_eV": {"Co": -0.34, "Zn": -1.28}, "in_equilibrium_with": ["the phases into which the crystal would decompose, in its place", "elemental Ag", "solid ZnS from the Materials Project", "solid AgInS₂ from the Materials Project", "solid Co₃S₄ from the Materials Project", "solid AgIn₅S₈ from the Materials Project"]}, "unpaired_electrons": {"0": 3}}, "ground_state": {"method": "r²SCAN", "program": "our DFT code", "energy_above_hull_meV_per_atom": 18, "magnetic_order": "none"}, "notes_on_the_results": {"notes": ["Aligned by the mean electrostatic potential, HSE06's valence-band top lies 0.46 eV below r²SCAN's, and its conduction-band bottom 0.20 eV above r²SCAN's, whose gap is 1.52 eV with the supercell's settings. Unless it is said below, a deep level stays put while those edges move, so its depth changes by that edge's shift.", "No negative state was found to be stable in the gap (though the crossing (0/−1) lies only 0.12 eV inside the conduction band).", "At a charge of +1, with four unpaired electrons and 71% of the atoms' spin on one Co, it has 4 S at 2.27 to 2.30 Å, where Zn had 4 S at 2.35 Å. At a charge of 0, with three unpaired electrons and 88% of the atoms' spin on one Co, it has 4 S at 2.31 Å, where Zn had 4 S at 2.35 Å.", "These energies put the crystal 18 meV per atom above its competing phases of other formulas, which is within the functional's error, so it is taken as level with them, which narrows the chemical potentials' range or fixes them.", "At a charge of +1 the defect can capture an electron from the conduction-band bottom, which frees 1.92 eV. Its luminescence isn't settled, since its level (+1/0) turns on whether one of its orbitals moves with a band edge, which is in doubt, so these numbers are only for information. The atoms then move, by 1.1 amu^½ Å in mass-weighted distance, and give 0.13 eV to phonons, so the emission peaks at 1.79 eV. Of that relaxation, 0.08 eV is the correction for the cell's size, mostly for the ions' polarisation beyond it. The motion and its forces are only those within the cell. They relax too little within the cell for the phonons' energy to be told from noise, but by a classical estimate the band is 0.19 eV wide at half its height at 300 K. As it came, that energy is 32 meV, for a Huang–Rhys factor of 4.0, which is only for information. The two states' parabolas cross 6.3 eV up, which is the classical barrier to capture without light. Any error in HSE06's gap passes into these energies.", "Where Co has a partly filled d or f shell, its levels are less sure, since r²SCAN misplaces such a shell. At a charge of +3 a state with four unpaired electrons lay lowest in PBEsol, but had some of its charge in a band. So the one that was kept, with no unpaired electrons, may be an excited state, and that charge more stable than it seems.", "The energy at a charge of +1 turns on whether one of its orbitals shifts with a band edge from r²SCAN to HSE06, so neither that nor its levels are settled. Whether a charge more positive than 0 is stable isn't known, since that turns on an energy that this method can't give.", "These numbers aren't settled, and are only for information. With the Fermi level at the valence-band top, the formation energy came out at 1.15 eV at a charge of +3, 0.40 eV at +2 and −0.22 eV at +1. Counted from the valence-band top, the runs put the level (+1/0) at 0.25 eV.", "With the Fermi level at the valence-band top, the formation energy is 9.85 eV at a charge of −3. By these runs that charge is never stable, and in a larger cell the defect may not keep it."]}, "run_times": {"this_property": ["Our DFT code, r²SCAN single point (8 atoms, 75 k-points): 9 s on 4 vCPUs (AMD EPYC).", "Our DFT code, HSE06 single point (8 atoms, 75 k-points): 25 s on 16 vCPUs (AMD EPYC).", "Our DFT code, r²SCAN single point with band energies (8 atoms, 147 k-points, bands at 4 k-points): 10 s on 4 vCPUs (AMD EPYC).", "Our DFT code, r²SCAN DFPT Γ-point phonons, permittivity and Born charges with their ground state (8 atoms, 5×5×5 k-mesh, 7×7×7 k-mesh for the density and further k-points of its own for the field's response): 28 s on 16 vCPUs (AMD EPYC).", "pydefect, finite-size charge corrections, 42 runs: 2 to 4 s each on 4 vCPUs, summing to 1.8 min.", "Its runs, timed or not, include those on the perfect crystal, and any on an element, but not those behind its hull of competing phases."]}}